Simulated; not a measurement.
{"formula": "Y3MgZn4", "space_group": "R-3m", "property": "surface energy and work function", "of": {"face": "(1 0 -1 1)", "terminations": ["half a plane of Zn, with Mg at 0.53 Å beneath it as cut", "half a plane of Zn, with Y at 0.54 Å, Zn at 1.05 Å, Y at 1.57 Å, Zn at 2.09 Å and Y at 2.59 Å beneath it as cut"]}, "method": {"name": "r²SCAN on a slab", "program": "dft", "known_error": "In our r²SCAN tests, work functions were 0.2 eV too low on average and up to 0.7 (37 faces of 16 crystals), and five elements' mean surface energies within 21% of measurement; compounds' are untested."}, "notes": ["The surface stress is rough: in our test on one face of a metal, it went from 0.8 to 1.9 N/m with the mesh and the thickness.", "The cut leaves half of one plane on each side, and a face that ends in a whole plane can have very different values.", "The cut breaks 20.9 Y–Zn (2.97 to 3.17 Å), 8.6 Mg–Zn (3.02 to 3.09 Å), 7.4 Y–Mg (3.42 Å) and 4.9 Y–Y (3.58 Å) bonds per nm², for the two new faces together.", "The slab's two sides differ, so its energy and stress are their means, and any pair of numbers is in the order of the terminations.", "The slab is bare and stoichiometric. A learned potential (PET-OMat) chose its cut and starting positions, from which r²SCAN relaxed it, with its middle held. A reconstruction may have been missed, and no other thickness was tried."], "values": {"mean_surface_energy_J_per_m2": 1.31, "work_function_eV": [3.74, 3.23], "mean_tensile_surface_stress_averaged_over_directions_N_per_m": 0.8, "outer_atoms_move_out_from_slab_middle_A": [{"Zn": -0.18}, {"Zn": -0.18}]}, "structure": {"cell": {"a": 4.915, "c": 24.504}, "sites": [["Y", "3a", 0, 0, 0], ["Y", "6c", 0, 0, 0.2445], ["Mg", "3b", 0, 0, 0.5], ["Zn", "6c", 0, 0, 0.1248], ["Zn", "6c", 0, 0, 0.3741]], "relaxed_in": "r²SCAN", "starting_structure": "a calculated one from the Alexandria database", "slab": {"atoms": 48, "thickness_A": 12.6, "surface_cell": {"a": 4.91, "b": 16.58, "gamma": 90.0}}}, "ground_state": {"method": "r²SCAN", "program": "dft", "energy_above_hull_meV_per_atom": 35, "magnetic_order": "none"}, "notes_on_the_results": {"notes": ["Another cut of this face gives 1.31 J/m², as the mean of its two sides.", "Another cut of this face gives 1.32 J/m²."]}, "run_times": {"this_property": ["The learned potential PET-OMat, first guess at the structure, which DFT may not use (8 atoms): 7 s on 4 vCPUs (AMD EPYC).", "The learned potential PET-OMat, screening and relaxations of candidate slabs, 3 runs (at most 112 atoms): from 33 s (1 face) to 3.7 min (15 faces) on 16 vCPUs (AMD EPYC), summing to 5.3 min.", "r²SCAN relaxation in a fixed cell, 7 runs (cell with vacuum): from 24 s (16 atoms, 64 k-points, 4 steps) to 2.1 min (24 atoms, 64 k-points, 6 steps) on 16 vCPUs (Intel Xeon), summing to 11 min.", "r²SCAN single point, 11 runs: from 15 s (16 atoms, 121 k-points, cell with vacuum) to 4.3 min (48 atoms, 44 k-points, cell with vacuum) on 16 vCPUs (Intel Xeon), summing to 15 min.", "r²SCAN single point (8 atoms, 968 k-points): 60 s on 4 vCPUs (Intel Xeon).", "Together these used 8.5 vCPU-hours.", "These runs were for 7 cuts of its faces together."]}}